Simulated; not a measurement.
{"formula": "Sr3Si4", "space_group": "P4_2/mnm", "property": "relaxed structure and formation energy", "method": {"name": "r²SCAN", "program": "dft", "known_error": "On alloys and other crystals with few anions or none in our tests, it missed measured formation enthalpies by 0.05 eV per atom and volumes by 1.5% on average. Its competing phases and elements may have used any of our builds. Put on one zero, their energies agreed within 0.13 meV per atom in nine of ten, but about one magnetic run in fifty ended in another state."}, "notes": ["A learned potential took the relaxation's first steps, and DFT finished it. No distortion of lower symmetry was looked for, except any that an order of spins or orbitals brings, so the crystal may be unstable against one.", "The hull is built from a list of measured and predicted phases of these elements, in the same method. Most of those were relaxed by a learned potential and then loosely by DFT, which in a few left the potential's cell as it was.", "A label such as Sr1 counts that element's sites, in the structure's order.", "The formation energy is relative to fcc Sr (ferromagnetic in r²SCAN, unlike the real metal; the moments lower that metal by about 8 meV per Sr atom) and diamond Si."], "caution": "Some of these results are doubtful; see the notes after them.", "structure": {"cell": {"a": 8.186, "c": 11.334}, "sites": [["Sr", "4d", 0, 0.5, 0.25], ["Sr", "4e", 0, 0, 0.1692], ["Sr", "4f", 0.3356, 0.3356, 0], ["Si", "8i", 0.092, 0.7001, 0], ["Si", "8j", 0.1999, 0.1999, 0.3494]], "relaxed_in": "r²SCAN", "before_relaxation": {"source": "a guess, made by putting other elements into another crystal's structure, and relaxing or resizing it with learned potentials", "space_group": "P4_2/mnm", "cell": {"a": 8.156, "c": 11.373}, "sites": [["Sr", "4d", 0, 0.5, 0.25], ["Sr", "4e", 0, 0, 0.1707], ["Sr", "4f", 0.331, 0.331, 0], ["Si", "8i", 0.0921, 0.6963, 0], ["Si", "8j", 0.2021, 0.2021, 0.3494]]}}, "values": {"formation_energy_eV_per_atom": -0.474, "energy_above_hull_meV_per_atom": 20, "cohesive_energy_eV_per_atom": 3.91, "band_gap_eV": 0.16, "gap_is_direct": false, "least_direct_gap_eV": 0.23, "density_g_per_cm3": 3.28, "volume_Å3_per_atom": 27.13, "magnetic_order": "none", "dimensions_of_bonding": 3, "is_polar": false, "nearest_neighbours_Å": {"Si–Si": 2.41, "Sr–Si": 3.09}, "neighbours": {"Sr1": "8 Si (4 at 3.16 and 4 at 3.36 Å)", "Sr2": "8 Si (2 at 3.09, 4 at 3.21 and 2 at 3.48 Å)", "Sr3": "8 Si (4 at 3.45, 2 at 3.51 and 2 at 3.59 Å) and 1 Sr at 3.81 Å [2 more Si at 4.26 Å]", "Si1": "3 Si at 2.41 Å and 6 Sr at 3.21 to 3.59 Å", "Si2": "2 Si at 2.41 Å (60° apart) and 6 Sr at 3.09 to 3.48 Å [1 more Si at 3.41 Å]"}, "lowest_mixture_of_other_formulas": [{"formula": "SrSi", "space_group": "Cmcm", "share_of_atoms": 0.571, "formation_energy_eV_per_atom": -0.547, "structure_is_from": "the Materials Project"}, {"formula": "SrSi2", "space_group": "P4_132", "share_of_atoms": 0.429, "formation_energy_eV_per_atom": -0.424, "structure_is_from": "the Materials Project"}], "energy_above_that_mixture_meV_per_atom": 20}, "notes_on_the_results": {"notes": ["With a gap as narrow as this crystal's, r²SCAN can put the wrong valley lowest, as it does in Ge.", "Another structure of this formula, one from Alexandria in space group Immm, lies 6 meV per atom below the crystal. That structure has a formation energy of −0.480 eV per atom and 25.5 Å³ per atom, and is listed with 7 atoms in its primitive cell. On its own mesh of k-points, that structure's gap is zero in r²SCAN.", "The relaxed crystal is itself among the listed phases, one built by analogy with a form of Ba₃Si₄.", "No moments survive from a start with parallel spins.", "The band gap is indirect, from Z to Γ. At their nearest, the two edges' k-points lie 0.28 Å⁻¹ apart. The least direct gap lies at Γ.", "In r²SCAN, a gap as narrow as this crystal's is often half the real one, or less."]}, "run_times": {"relaxation_and_ground_state": ["The learned potential PET-MAD, first guess at the structure, which DFT may not use (28 atoms): 11 s on 4 vCPUs (Intel Xeon).", "r²SCAN single point, 2 runs (28 atoms): 16 s (3×3×3 k-mesh, light settings) and 49 s (18 k-points, spin-polarised) on 4 vCPUs (Intel Xeon).", "r²SCAN single point, 2 runs (28 atoms): 5 s (3×3×3 k-mesh, spin-polarised, light settings) and 9 s (64 k-points) on 16 vCPUs (AMD EPYC).", "r²SCAN relaxation (28 atoms, 64 k-points, 6 steps): 23 s on 16 vCPUs (Intel Xeon).", "r²SCAN single point with band energies, 2 runs (28 atoms, 36 k-points): 8 s (bands at 17 k-points) and 13 s (bands at 42 k-points) on 16 vCPUs (AMD EPYC).", "Together these used 21 vCPU-minutes."]}}